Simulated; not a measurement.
{"formula": "Ba2GaSe4", "space_group": "P2_1/c", "property": "the gap, split-off energies, and Rashba and valley splittings of an insulator", "method": {"name": "a study of the band edges with spin–orbit coupling, starting from the crystal as relaxed in r²SCAN+rVV10", "program": "dft", "settings": {"functional": "r2SCAN"}, "run_in": "r²SCAN with spin–orbit coupling", "as_run": ["The DFT code calculated the crystal again in r²SCAN with spin–orbit coupling, self-consistently and with no atom moved."], "in_general": "The DFT code finds the band edges self-consistently with spin–orbit coupling, on the ground state's structure. A Rashba or other linear coefficient is half the slope at which the spins' branches part, from where time reversal joins them. In r²SCAN, split-off energies lie typically 5% under the measurements in Carrier and Wei (arXiv:cond-mat/0403409). One giant Rashba splitting matches Sakano's photoemission (arXiv:1205.3005). The gaps are too narrow. The DFT code gives the levels and spins. Our own scripts take their differences and slopes, and take the crystal field out of a split-off energy by Hopfield's model."}, "notes": ["The DFT code calculated the crystal again in r²SCAN with spin–orbit coupling, self-consistently and with no atom moved.", "The crystal has an inversion, which with time reversal keeps every level twofold, so no band's spins are split."], "values": {"band_gap_with_spin–orbit_coupling_in_r²SCAN_in_eV": 1.3, "split-off_energy_of_the_valence_edge_in_r²SCAN_in_eV": null, "spin_splitting_at_the_valence_edge_in_r²SCAN_in_meV": 0, "linear_coefficient_of_the_valence_edge's_spin_splitting_in_r²SCAN_in_eV_Å": 0, "share_of_Rashba's_pattern_in_the_valence_edge's_spins_in_r²SCAN_in_%": 0, "share_of_the_valence_edge's_spins_on_one_axis_in_r²SCAN_in_%": null, "overall_share_of_the_valence_edge's_spins_on_one_axis_in_r²SCAN_in_%": null, "split-off_energy_of_the_conduction_edge_in_r²SCAN_in_eV": null, "spin_splitting_at_the_conduction_edge_in_r²SCAN_in_meV": 0, "linear_coefficient_of_the_conduction_edge's_spin_splitting_in_r²SCAN_in_eV_Å": 0, "share_of_Rashba's_pattern_in_the_conduction_edge's_spins_in_r²SCAN_in_%": 0, "share_of_the_conduction_edge's_spins_on_one_axis_in_r²SCAN_in_%": null, "overall_share_of_the_conduction_edge's_spins_on_one_axis_in_r²SCAN_in_%": null, "valley_splitting_of_the_valence_edge_in_r²SCAN_in_meV": 0}, "structure": {"cell": {"a": 13.229, "b": 6.438, "c": 20.62, "beta": 104.36}, "sites": [["Ba", "4e", 0.0264, 0.2316, 0.1873], ["Ba", "4e", 0.1188, 0.2373, 0.4621], ["Ba", "4e", 0.3534, 0.7437, 0.451], ["Ba", "4e", 0.3929, 0.2353, 0.2839], ["Ga", "4e", 0.1964, 0.6826, 0.6], ["Ga", "4e", 0.3858, 0.1767, 0.5982], ["Se", "4e", 0.0809, 0.7264, 0.1653], ["Se", "4e", 0.1092, 0.7355, 0.4823], ["Se", "4e", 0.1868, 0.049, 0.3255], ["Se", "4e", 0.1879, 0.0795, 0.8248], ["Se", "4e", 0.2289, 0.1893, 0.1261], ["Se", "4e", 0.3727, 0.6953, 0.1161], ["Se", "4e", 0.3844, 0.2461, 0.4852], ["Se", "4e", 0.4571, 0.7354, 0.3214]], "relaxed_in": "r²SCAN+rVV10", "starting_structure": "a calculated one from the Materials Project"}, "notes_on_the_results": {"notes": ["Band gap with the coupling: 1.30 eV, direct, at the zone-boundary point k = (0, 0.5, 0), against 1.32 eV without it. Here k is in the reciprocal axes of the conventional cell.", "Without the coupling, neither edge is a threefold level that lies clear of the other bands, so no split-off energy is given."]}, "run_times": {"this_calculation": ["r²SCAN single point, 2 runs (56 atoms): 25 s (8 k-points) and 51 s (24 k-points) on 16 vCPUs.", "r²SCAN single point with band energies, 2 runs (56 atoms, 8 k-points): 98 s (bands at 34 k-points) and 2.2 min (bands at 33 k-points) on 16 vCPUs (Intel Xeon).", "r²SCAN+SOC single point with band energies (56 atoms, 8 k-points, with a search for the band edges over many further k-points): 3.0 min on 16 vCPUs (Intel Xeon).", "Together these used 2.1 vCPU-hours."]}}